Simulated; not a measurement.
{"formula": "CaTi2O5", "space_group": "Pbam", "property": "point defect", "of": {"defect": "Ca on Ti's site", "site": ["Ti", "4h", 0.1152, 0.6424, 0.5]}, "method": {"name": "HSE06 supercell at one k-point, with the atoms held where r²SCAN left them after a search in PBEsol, and corrected for its size", "program": "VASP 6.6.1, with our DFT code for the band gap and the permittivities, and pydefect 0.10.1 for the correction", "known_error": "This sort of defect wasn't checked systematically, but donors' levels deeper than 0.1 eV were 0.3 eV from measured ones on average, and anion vacancies' 0.5 eV; it binds localised holes less deeply than our study in r²SCAN, by up to 2 eV in the widest gaps."}, "notes": ["VASP then ran HSE06 on six of the defect's structures and on the perfect cell, with the atoms held. Those are the states that were stable in r²SCAN or might become so, and the hybrid hasn't tested any other charge. The valence-band top is the perfect cell's highest level, moved by r²SCAN's step from its k-point to the true top, and the gap of 4.3 eV is HSE06's by our DFT code.", "Each charge's spin was chosen at a k-point that splits degenerate levels, and in PBEsol unless another came close there, so a higher one may be the true one. This Ca has no valence electron left to give once the defect's charge is −2, so at 0 the further holes are on the host's atoms. Only the nearest neighbours are listed, so longer bonds may be left out.", "The remaining notes are on the crystal's structure and ground state.", "In a wide-gap oxide of Ti, V, Nb, Ta, Mo or W, the gap in r²SCAN is typically 0 to 15% below the measured edge of absorption, by our tests."], "caution": "Some of these results are doubtful; see the notes after them.", "values": {"host_band_gap_eV": 4.29, "stable_charges": null, "transition_levels": [{"charges": "+4/+3", "above_valence_band_eV": 0.44, "below_conduction_band_eV": 3.85}, {"charges": "+3/0", "above_valence_band_eV": null, "below_conduction_band_eV": null}, {"charges": "0/-2", "above_valence_band_eV": 1.33, "below_conduction_band_eV": 2.96}]}, "structure": {"cell": {"a": 7.559, "b": 8.531, "c": 5.854}, "sites": [["Ca", "4g", 0.1362, 0.3353, 0], ["Ti", "4e", 0, 0, 0.2407], ["Ti", "4h", 0.1152, 0.6424, 0.5], ["O", "4f", 0, 0.5, 0.2871], ["O", "4g", 0.1566, 0.0564, 0], ["O", "4h", 0.1585, 0.0742, 0.5], ["O", "8i", 0.1046, 0.7946, 0.2606]], "relaxed_in": "r²SCAN", "starting_structure": "a guess, made by putting other elements into another crystal's structure, and relaxing or resizing it with learned potentials"}, "ground_state": {"method": "r²SCAN", "program": "our DFT code", "energy_above_hull_meV_per_atom": 0, "magnetic_order": "none"}, "notes_on_the_results": {"notes": ["Charges from +4 to −2 were calculated, in a supercell of 64 atoms whose images lie 9.6 Å apart. There, at one mean-value k-point, away from Γ, VASP relaxed 29 defect structures with PBEsol, and then, with r²SCAN, the best at each charge that the defect held. A relaxation stops, often at its first step in the second functional, once it is predicted to gain under 4 meV more in the first or 8 meV in the second, and that gain is counted. One that runs out of steps may have up to 50 meV left. The size correction (after Kumagai and Oba) uses a static permittivity of 15 to 44 by axis. Of two sites it is on the one that is lowest at a charge of −2, by 0.19 eV in PBEsol. Its other charges were started only there, and on another site its levels may differ.", "As the Fermi level rises through the gap, the defect's charge seems to go from +4 to +3, then 0, then −2. (+4/+3) lies 0.44 eV above the valence-band top and 3.85 eV below the conduction-band bottom. (+3/0) isn't settled: at a charge of +2, a further electron may well be held like the one before it, but this method can't show by how much. Whatever that state's energy, the charges +3 and +1 cross 1.46 eV above the valence-band top and 2.83 eV below the conduction-band bottom. The charge of 0 may not be stable at all, since the state at a charge of +2 may lie lower. (0/−2) lies 1.33 eV above the valence-band top and 2.96 eV below the conduction-band bottom. It takes more than one electron at once, but there the charge −1 lies 0.06 eV higher, so near that a negative U isn't shown.", "Counting from the valence-band top, the study from r²SCAN's energies, in the same gap, has (+4/+3) at 0.42 eV; (+3/−1) unsettled at 1.14 eV; (−1/−2) at 1.41 eV. That study's energy at a charge of −1 isn't plain r²SCAN's, whose self-interaction tends to spread a carrier. The trapped hole's energy is taken from its orbital, as calculated in the same structure without that carrier.", "At a charge of −2, it has 5 O at 2.15 to 2.22 Å, where Ti had 5 O at 1.81 to 1.95 Å. At a charge of 0, it has 6 O at 2.17 to 2.44 Å, where Ti had 5 O at 1.81 to 1.95 Å, and lies 0.5 Å off the site, and one O atom has moved 2.1 Å off its site, and two O have formed a bond of 1.49 Å. At a charge of +3, with one unpaired electron and 84% of the atoms' spin on two O, it has 6 O at 2.13 to 2.39 Å, where Ti had 5 O at 1.81 to 1.95 Å, and lies 0.6 Å off the site, and one O atom has moved 2.1 Å off its site, and two O have formed a bond of 1.36 Å. At a charge of +4, with two unpaired electrons and 87% of the atoms' spin on four O, it has 6 O at 2.12 to 2.57 Å, where Ti had 5 O at 1.81 to 1.95 Å, and lies 0.6 Å off the site, and one O atom has moved 2.2 Å off its site, and two O have formed a bond of 1.36 Å.", "At a charge of +1, HSE06 leaves a force of 1.8 eV/Å, net of any in the perfect cell, on an atom of a localised state that misses being stable by 0.27 eV, so that state might gain up to some tenths of an eV by relaxing. With self-interaction taken out, the study in r²SCAN traps a hole 1.41 eV from the valence-band top, at a charge of −1. Methods can differ by half an eV or more on such a carrier, even on one structure.", "These further numbers aren't settled. By HSE06's own states, at +4, +3, +1, 0, −1 and −2, (+3/0) lies 1.32 eV above the valence-band top.", "In the study in r²SCAN, the last hole at a charge of +4 is bound hardly more deeply, if at all, than one that traps itself in the perfect crystal, which gains 0.72 eV with its self-interaction avoided. So it may belong or pass to the host, and that charge may not be stable. In such a compound of Ti, HSE06's gap may be too wide as well as too narrow, and the levels' depths err with it."]}, "run_times": {"this_property": ["Our DFT code, r²SCAN single point (32 atoms, 24 k-points): 18 s on 4 vCPUs (AMD EPYC).", "Our DFT code, HSE06 single point with band energies (32 atoms, 16 k-points, bands at 4 k-points): 3.1 min on 16 vCPUs (AMD EPYC).", "Our DFT code, r²SCAN single point with band energies (32 atoms, 54 k-points, bands at 4 k-points): 24 s on 4 vCPUs (AMD EPYC).", "Our DFT code, r²SCAN DFPT Γ-point phonons, permittivity and Born charges with their ground state (32 atoms, 24 k-points, further k-points of its own for the field's response): 92 s on 16 vCPUs (AMD EPYC).", "pydefect, finite-size charge corrections, 43 runs: 2 to 3 s each on 4 vCPUs, summing to 95 s.", "Its runs, timed or not, include those on the perfect crystal, and the semilocal search for the defect's structures."]}}